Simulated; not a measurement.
{"material": "amorphous As₁₇Te₈₃", "family": "selector and phase-change alloys", "design": {"base": "Te", "second": "As", "second_percent": 17, "third": null, "third_percent": 0, "fourth": null, "fourth_percent": 0}, "nominal_atomic_percent": {"As": 17.0, "Te": 83.0}, "method": "One cell of this glass. A learned potential (a NEP) made a melt of about 100 atoms at 1400 K. The DFT code then cooled it on r²SCAN+rVV10's own forces, from 1200 to 300 K at 14 K/ps under 0.3 GPa, at Γ, with large-core PAW datasets, a cutoff of 300 eV, a smearing of 0.15 eV, steps of 12 fs and a loose convergence of the electrons. It then relaxed the atoms and the volume at 0 K, with its usual datasets. One cell's values scatter about the glass's. The load was chosen to bring six trial glasses near their measured densities when a learned potential cooled them. So fast a quench leaves more disorder than a real glass has, and the composition may really crystallise or unmix. The DFT code calculated the cells in r²SCAN+rVV10 at Γ, without spin. A cell counts as relaxed if no force is over 0.15 eV/Å. A learned potential proposes how the ions follow a strain or a field, and directions in which it slides are pinned. That can leave one cell's modulus a fifth too high. The moduli are Voigt's averages, an upper bound. Neighbours are counted within 0.4 Å of the sum of their covalent radii but not across four-membered rings, and their means are over the atoms. The mean bond length averages each kind of bond's median. The formation energy is from the elements' crystals, in the same build and at the same cutoff but on their own k-meshes, with no correction. The electrons' responses are plain r²SCAN's. ε∞ and the Born charges are by perturbation theory, on a shifted 2×2×2 mesh. The spectrum is the DFT code's, of independent electrons on a 2×2×2 mesh, with the empty bands raised by HSE06's shift. Tauc's line is fitted where α is 100,000 to 400,000 per cm. The index is at 1550 nm, from that spectrum alone. The index leaves out the defects' absorption, below the Tauc gap or under 0.25 eV in r²SCAN. From that cut up to the foot of the range of Tauc's fit, or to 0.2 eV above the cut if that is higher, ε₂ is capped by a curve of Tauc's form, (1 − cut/E)², which is scaled to meet the spectrum there, so that ε₂ falls to zero with no step. That shape is a choice. The cut, and the share of ε₂ that the cap keeps, are the whole glass's. A nearly gapless cell's index can be a fifth from the others'. In plain r²SCAN this cell's gap is 0.65 eV at Γ, but 0.44 eV on the spectrum's mesh, so a gap at Γ overstates its band gap.", "check_against_measurements": "None of these values has been checked against measurements.", "atoms_in_the_cell": {"As": 16, "Te": 81}, "density_g_per_cm3": 5.472, "youngs_modulus_gpa": null, "mean_coordination": 2.186, "mean_bond_length_angstrom": 2.732, "formation_energy_ev_per_atom": 0.113, "static_dielectric_constant": 25.722, "refractive_index": 4.355, "tauc_gap_ev": 0.668, "bulk_modulus_gpa": null, "shear_modulus_gpa": null, "electronic_dielectric_constant": 16.367, "hse06_gap_between_levels_at_gamma_ev": 0.945, "failures": [], "structure_relaxed_by_dft": {"cubic_cell_side_angstrom": 15.183, "positions_angstrom": {"As": [[3.691, 1.113, 12.44], [2.396, 3.099, 13.255], [5.103, 3.178, 3.785], [8.299, 12.559, 5.9], [13.648, 4.753, 8.943], [9.43, 11.868, 13.859], [7.992, 11.373, 0.651], [7.42, 2.629, 0.886], [14.931, 8.025, 3.716], [9.691, 1.501, 11.74], [1.36, 1.89, 1.313], [12.486, 15.049, 5.861], [12.323, 2.599, 8.71], [14.291, 12.013, 15.168], [8.915, 9.755, 12.638], [13.863, 7.643, 5.922]], "Te": [[9.992, 4.427, 3.091], [12.864, 2.052, 3.019], [14.443, 12.013, 12.49], [3.216, 1.425, 4.168], [14.088, 4.993, 5.719], [10.803, 1.681, 1.029], [8.459, 13.787, 1.805], [11.859, 6.702, 8.901], [10.363, 4.078, 13.984], [10.03, 13.117, 3.962], [9.946, 10.022, 1.661], [7.099, 2.04, 11.62], [7.329, 1.753, 3.373], [0.525, 11.689, 9.175], [6.303, 12.221, 8.665], [0.218, 1.88, 14.074], [14.914, 8.336, 9.584], [1.715, 14.578, 12.256], [14.296, 11.042, 6.139], [2.409, 5.699, 1.543], [4.254, 3.241, 9.849], [11.417, 8.195, 5.043], [2.393, 10.657, 2.138], [11.945, 12.666, 11.566], [7.039, 6.051, 5.064], [11.976, 15.155, 14.421], [10.66, 1.827, 5.783], [5.352, 13.453, 3.034], [1.597, 3.805, 10.805], [1.393, 9.113, 14.505], [13.685, 10.329, 3.421], [0.19, 0.396, 9.196], [3.312, 1.807, 6.993], [6.655, 4.431, 12.932], [11.885, 6.222, 2.152], [7.584, 6.21, 11.011], [10.249, 6.213, 6.701], [8.911, 14.39, 10.51], [11.888, 12.815, 0.766], [8.443, 8.615, 8.45], [10.302, 6.253, 12.136], [10.177, 8.129, 14.305], [1.976, 8.846, 4.877], [12.018, 13.866, 8.128], [12.792, 4.926, 14.986], [13.839, 4.632, 11.642], [14.609, 1.292, 6.686], [0.368, 4.075, 2.41], [1.027, 6.343, 14.389], [1.244, 5.463, 7.167], [2.746, 12.802, 3.891], [6.503, 11.31, 4.371], [2.119, 9.621, 10.226], [8.722, 1.181, 7.642], [4.306, 8.919, 12.975], [13.306, 1.399, 10.873], [8.168, 8.113, 3.124], [6.512, 8.001, 14.437], [2.468, 13.492, 8.272], [13.855, 7.502, 11.949], [4.728, 12.446, 13.846], [6.407, 9.799, 9.954], [13.861, 9.457, 0.224], [4.324, 11.983, 6.701], [3.184, 6.245, 5.375], [10.693, 10.32, 10.749], [7.672, 13.552, 12.862], [6.934, 14.777, 6.208], [6.168, 7.861, 6.918], [5.253, 3.766, 6.402], [3.815, 13.016, 11.161], [2.122, 12.342, 15.061], [4.84, 3.101, 0.569], [10.051, 3.31, 9.853], [4.719, 6.021, 9.467], [14.79, 0.237, 2.39], [5.741, 8.626, 1.926], [3.121, 6.62, 11.797], [7.765, 5.158, 1.557], [11.686, 11.359, 7.02], [4.548, 0.407, 14.867]]}}, "notes_on_the_results": {"why_null": "Values of youngs_modulus_gpa, bulk_modulus_gpa and shear_modulus_gpa that aren't known to be sound are left out."}, "run_times": ["melt and quench on a learned NEP in LAMMPS, and an anneal on PET-MAD-S 1.6, of which only 4 hot melts are used here, 6 runs (97 to 104 atoms): 600 to 1,588 s each on 4 vCPUs (AMD EPYC, Intel Xeon).", "r²SCAN+rVV10 dynamics in the DFT code, for one of a quench's four stages, 16 runs (97 to 104 atoms): 140 to 259 s each on one H100.", "r²SCAN+rVV10 relaxation, 4 runs (97 to 104 atoms): 166 to 643 s each on 8 vCPUs (AMD EPYC, Intel Xeon).", "r²SCAN optical spectrum and HSE06 levels in the DFT code, 4 runs (97 to 104 atoms): 139 to 224 s each on 16 vCPUs (AMD EPYC, Intel Xeon).", "r²SCAN+rVV10 elastic constants in the DFT code, with the ions' moves proposed by the learned potential PET-MAD-S 1.6, 4 runs (97 to 104 atoms): 277 to 792 s each on 16 vCPUs (AMD EPYC, Intel Xeon).", "r²SCAN response to a field in the DFT code, 4 runs (97 to 104 atoms): 27 to 54 s each on one H100.", "r²SCAN+rVV10 force constants in the DFT code, along moves proposed by the learned potential PET-MAD-S 1.6, 4 runs (97 to 104 atoms): 131 to 200 s each on 16 vCPUs (AMD EPYC, Intel Xeon)."]}